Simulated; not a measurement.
{"formula": "La2Ni16Cu", "space_group": "R3m", "property": "Bader charges", "method": {"name": "r²SCAN, with Bader's analysis of the density", "program": "our DFT code", "known_error": "In our tests on over 100 crystals, our DFT code's and VASP's mean charges of an element differed by 0.01 e in the median, and by about 0.3 e at most, in perchlorates, where our DFT code's match a calculation with all the electrons."}, "notes": ["Sites are numbered by element in the order of the structure's list, and are given only where an element's atoms differ by 0.05 e or more.", "A Bader charge is not an oxidation state: in a salt it's usually smaller, and in an alloy it also counts how the atoms share the space.", "Our own script averages the atoms' charges, and gives any maximum of the density on a bond between two like atoms of a non-metal or metalloid to those atoms.", "Electrons between the atoms, as in an electride, count as an atom's unless the density has a maximum there.", "The remaining notes are on the crystal's structure and ground state.", "r²SCAN can give a metal moments that are too large, or that the real one lacks, and can choose the wrong order."], "structure": {"cell": {"a": 8.357, "c": 12.06}, "sites": [["La", "3a", 0, 0, 0], ["La", "3a", 0, 0, 0.315], ["Ni", "3a", 0, 0, 0.5587], ["Ni", "9b", 0.1639, 0.8361, 0.8344], ["Ni", "9b", 0.1653, 0.8347, 0.4898], ["Ni", "9b", 0.1689, 0.8311, 0.1459], ["Ni", "18c", -0.0002, 0.2865, 0.6565], ["Cu", "3a", 0, 0, 0.7541]], "relaxed_in": "r²SCAN", "starting_structure": "a calculated one from the Alexandria database"}, "values": {"mean_charges_e": {"La": 1.49, "Ni": -0.19, "Cu": 0.04}, "charges_of_unlike_sites_e": {"Ni1": -0.02, "Ni2": -0.24, "Ni3": -0.19, "Ni4": -0.24, "Ni5": -0.17}, "mean_basin_volumes_Å3": {"La": 18.9, "Ni": 12.1, "Cu": 11.4}}, "ground_state": {"method": "r²SCAN", "program": "our DFT code", "energy_above_hull_meV_per_atom": 25, "magnetic_order": "ferromagnetic"}, "run_times": {"this_property": ["Our DFT code, r²SCAN single point with Bader charges (19 atoms, 400 k-points, spin-polarised): 3.8 min on 16 vCPUs (Intel Xeon)."]}}